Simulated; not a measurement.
{"formula": "Sc5ZrSb6", "space_group": "C2/m", "property": "plasma frequency and Fermi velocity", "method": {"name": "r²SCAN+rVV10", "program": "The DFT code and BoltzTraP2 26.3.1", "known_error": "In our tests on 28 metals, its plasma frequencies missed the measured ones by 13% in the median and were mostly too high, most of all in the magnets Fe and FeSn, at 1.7 and 2.6 times the measured."}, "notes": ["BoltzTraP2 interpolated the bands from 595 irreducible k-points. The sums over the Fermi surface are at 300 K, without spin–orbit coupling. The plasma frequency is Drude's, unscreened. All electrons are taken to have one mean free path λ, which isn't calculated. Correlations that make electrons heavier are left out."], "values": {"plasma_frequency_eV": 3.24, "rms_fermi_velocity_1e5_m_per_s": 6.4, "resistivity_times_mean_free_path_1e-16_ohm_m2": 30.4, "lowest_plasma_frequency_eV": 3.18, "highest_plasma_frequency_eV": 3.3, "resistivity_times_mean_free_path_along_best_axis_1e-16_ohm_m2": 29.1, "resistivity_times_mean_free_path_along_worst_axis_1e-16_ohm_m2": 31.7}, "structure": {"cell": {"a": 7.159, "b": 12.407, "c": 7.16, "beta": 109.43}, "sites": [["Sc", "2a", 0, 0, 0], ["Sc", "4g", 0, 0.3336, 0], ["Sc", "4h", 0, 0.1666, 0.5], ["Zr", "2d", 0, 0.5, 0.5], ["Sb", "4i", 0.2498, 0, 0.7502], ["Sb", "8j", 0.2496, 0.1669, 0.2496]], "relaxed_in": "r²SCAN+rVV10", "starting_structure": "a calculated one from the Alexandria database"}, "ground_state": {"method": "r²SCAN+rVV10", "program": "dft", "energy_above_hull_meV_per_atom": 9, "magnetic_order": "none"}, "notes_on_the_results": {"notes": ["The plasma frequency is 3.30 eV at 4° from a, 3.25 at 4° from the normal to the ab plane and 3.18 along b, with a root mean square of 3.24. On their own k-mesh, these sums have 0.25 states per eV and atom at the Fermi level.", "The resistivity times λ is 29.1 × 10⁻¹⁶ Ω m² at 4° from a, 30.7 at 4° from the normal to the ab plane and 31.7 along b, with a harmonic mean of 30.4."]}, "run_times": {"this_property": ["r²SCAN+rVV10 single point with band energies, 5 runs (12 atoms, 180 k-points): from 16 s (bands at 88 k-points) to 30 s (bands at 595 k-points) on 16 vCPUs (AMD EPYC), summing to 2.1 min.", "BoltzTraP2, band interpolation and Boltzmann transport, 3 runs (12 atoms, 6 bands): from 5 s (205 irreducible k-points) to 6 s (88 irreducible k-points) on 4 vCPUs (AMD EPYC), summing to 16 s.", "Together these used 34 vCPU-minutes."]}}